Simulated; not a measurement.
{"formula": "Hf2NbB2", "space_group": "P4/mbm", "property": "orbital make-up of the electronic states", "method": {"name": "r²SCAN, with Löwdin's projections of the states", "program": "our DFT code", "known_error": "In our tests on 61 crystals, our DFT code and VASP agreed within 0.05 eV on a centre and 1 point on a share nine times in ten, but another choice of orbitals often changes a share by 10 to 60% of itself, and typically moves a centre by 0.1 eV, or by 0.3 for an early metal's d and 0.7 for a metal's p."}, "notes": ["Our DFT code projects the states on free atoms' orbitals, made orthogonal by Löwdin's method, and our own script averages over energy, so counts and shares are approximate.", "A shell's centre is the mean energy of the middle 80% of its filled states, over all its element's atoms, and its marks are the means around their 10% and 90% points. Its count includes its share of the bonds, so a formally empty shell has one too.", "Energies are from the Fermi level, and states are counted down to −17 eV. A shell may have gaps between its marks, so its centre is a mean and needn't be a level. Weight in a distant band can pull a mark far out, and the centre too.", "Densities of states are of both spins, and are converged to about 5%, except beside narrow peaks and in dips. Those at the Fermi level are averaged over about 0.1 eV, so beside a steep edge they take in its tail.", "The rest of the states lies in shells that aren't named, such as most elements' outer s, or in no orbital, as between the atoms. Most metals' empty p shells aren't projected on, so their neighbours' counts and shares take in part of that weight.", "These states are calculated without spin–orbit coupling, which would split Hf 5d."], "values": {"filled_shells": {"Hf 5d": {"electrons_per_atom": 2.9, "centre_eV": -2.05, "lower_mark_eV": -6.0, "upper_mark_eV": -0.3}, "Nb 4d": {"electrons_per_atom": 4.2, "centre_eV": -1.55, "lower_mark_eV": -4.3, "upper_mark_eV": -0.2}, "B 2p": {"electrons_per_atom": 2.6, "centre_eV": -2.63, "lower_mark_eV": -5.9, "upper_mark_eV": -0.8}}, "states_at_the_fermi_level_per_eV_per_atom": 0.73, "mean_states_per_eV_per_atom_in_ranges_from_the_fermi_level": {"−1.5 to 0 eV": 0.89, "−0.3 to 0 eV": 0.94, "0 to 0.3 eV": 0.56, "0 to 1.5 eV": 0.36}, "shares_at_the_fermi_level_percent": {"Nb 4d": 44, "Hf 5d": 38, "B 2p": 12, "the rest": 7}, "states_at_the_fermi_level_per_eV_per_atom_of_its_element": {"Hf 5d": 0.69, "Nb 4d": 1.6, "B 2p": 0.22}}, "structure": {"cell": {"a": 6.389, "c": 3.405}, "sites": [["Hf", "4g", 0.1826, 0.6826, 0], ["Nb", "2b", 0, 0, 0.5], ["B", "4h", 0.3984, 0.8984, 0.5]], "relaxed_in": "r²SCAN", "starting_structure": "a calculated one from the Alexandria database"}, "ground_state": {"method": "r²SCAN", "program": "our DFT code", "energy_above_hull_meV_per_atom": 97, "magnetic_order": "none"}, "notes_on_the_results": {"notes": ["Within 1.5 eV of the Fermi level the density of states, per eV and atom and averaged over about 0.1 eV, is highest (1.11) at −0.35 eV. It stays above half of that from −2.48 to +0.18 eV, which reaches beyond those 1.5 eV. Within 1.5 eV of the Fermi level it is lowest (0.20) at +1.00 eV."]}, "run_times": {"this_property": ["Our DFT code, r²SCAN single point with density of states (10 atoms, 360 k-points, 2,299-point k-mesh for the density of states): 19 s on 16 vCPUs (AMD EPYC)."]}}